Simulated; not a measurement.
{"formula": "Rb3UF8", "space_group": "I4/mmm", "property": "orbital make-up of the electronic states", "method": {"name": "r²SCAN+U (U = 1 eV on uranium), with Löwdin's projections of the states", "program": "dft", "known_error": "We haven't tested it with a U on an f shell, and without a U another choice of orbitals often changes a share by 10 to 60% of itself, and typically moves a centre by 0.1 eV, or by 0.3 for an early metal's d and 0.7 for a metal's p."}, "notes": ["The DFT code projects the states on free atoms' orbitals, made orthogonal by Löwdin's method, and our own script averages over energy, so counts and shares are approximate.", "A shell's centre is the mean energy of the middle 80% of its filled states, over all its element's atoms, and its marks are the means around their 10% and 90% points. Its count includes its share of the bonds, so a formally empty shell has one too.", "What a shell has below the lowest energy that is counted, as in the 2s bands of N, O and F, is left out, so its count can be short.", "Energies are from the valence-band top, and states are counted down to −12 eV, or −17 for Rb 4p. A shell may have gaps between its marks, so its centre is a mean and needn't be a level. Weight in a distant band can pull a mark far out, and the centre too.", "The U lowers the filled states of the shell that it acts on and raises the empty ones, so these figures depend on its size.", "In reality the 5f states of U are much changed by spin–orbit coupling and by correlation, which are left out, so their figures are only a rough guide.", "The shares of the highest filled and the lowest empty state are means over any states that are degenerate with them. Those within 0.3 eV can differ, since a flatter band nearby can outweigh that state.", "The rest of the states lies in shells that aren't named, such as most elements' outer s, or in no orbital, as between the atoms. Most metals' empty p shells aren't projected on, so their neighbours' counts and shares take in part of that weight.", "The d shell of U is wide enough to take in part of the neighbours' states, so its weight in the filled states can be too high.", "These states are calculated without spin–orbit coupling, which would split Rb 4p.", "The remaining notes are on the crystal's structure and ground state.", "The ground state's moments on uranium are the spins alone, without the orbital moments that spin–orbit coupling brings. The real moments on uranium, and their order, may be quite different, or they may vanish.", "In our tests on UO₂, CeO₂ and CeF₃, the gap in r²SCAN+U was about 1 to 3 eV too narrow (against the measured gaps in Chen and Kaltsoyannis, J. Phys. Chem. C 126, 11426, 2022; Lukens et al., Chemical Science, 2023; and Itoh et al., Journal of Luminescence, 2009).", "With spin–orbit coupling a gap in r²SCAN+U is usually too narrow, so it needn't be nearer the real one than the gap without.", "r²SCAN+U can choose the wrong magnetic order, or give one to a crystal that really has none."], "caution": "The crystal's structure or ground state is in some doubt; see the notes after the results.", "structure": {"cell": {"a": 6.163, "c": 12.165}, "sites": [["Rb", "2a", 0, 0, 0], ["Rb", "4d", 0, 0.5, 0.25], ["U", "2b", 0, 0, 0.5], ["F", "16m", 0.2062, 0.2062, 0.3952]], "relaxed_in": "r²SCAN+U (U = 1 eV on uranium)", "starting_structure": "a calculated one from the Alexandria database"}, "values": {"filled_shells": {"Rb 4p": {"electrons_per_atom": 6.0, "centre_eV": -8.63, "lower_mark_eV": -8.8, "upper_mark_eV": -8.3}, "U 6d": {"electrons_per_atom": 1.3, "centre_eV": -4.51, "lower_mark_eV": -4.8, "upper_mark_eV": -4.3}, "U 5f": {"electrons_per_atom": 2.3, "centre_eV": -2.25, "lower_mark_eV": -3.9, "upper_mark_eV": 0.0}, "F 2p": {"electrons_per_atom": 5.6, "centre_eV": -3.26, "lower_mark_eV": -4.6, "upper_mark_eV": -2.3}}, "shares_within_0.3_eV_of_the_valence_band_top_percent": {"U 5f": 83, "F 2p": 15, "the rest": 2}, "shares_within_0.3_eV_of_the_conduction_band_bottom_percent": {"U 5f": 89, "F 2p": 9, "the rest": 2}, "shares_of_the_highest_filled_state_percent": {"U 5f": 83, "F 2p": 16, "the rest": 2}, "shares_of_the_lowest_empty_state_percent": {"U 5f": 87, "F 2p": 10, "the rest": 3}, "other_spins_edge_below_the_valence_band_top_eV": 2.1, "other_spins_edge_above_the_conduction_band_bottom_eV": 0.71, "top_and_bottom_have_opposite_spins": false}, "ground_state": {"method": "r²SCAN+U", "program": "dft", "energy_above_hull_meV_per_atom": 0, "magnetic_order": "ferromagnetic", "kind_of_order_is_decided_in_this_method": false}, "notes_on_the_results": {"notes": ["The highest energy at which Rb 4p holds most of the states is −8.42 eV, and the next band begins 3.70 eV above that.", "The remaining notes are on the crystal's structure and ground state.", "The magnetic order is undecided, since the lowest states are too close to rank with confidence.", "The electrons with a U may settle in several states, and this is the lowest that a search found in this cell."]}, "run_times": {"this_property": ["r²SCAN+U single point with density of states (12 atoms, 5×5×5 k-mesh, 10×10×10 k-mesh for the density of states, spin-polarised): 56 s on 16 vCPUs (Intel Xeon)."]}}